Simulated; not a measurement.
{"step": "Al(CH3O)I* → AlI* + CH3O*", "face": "Al₃Ta(110)", "about": "Part of a network of reactions for the thermal atomic layer deposition of Al3Ta on itself. The slab was cut from the crystal at rev-vdW-DF2's lattice (a = 3.846, c = 8.550 Å), and is 8.1 Å thick, with its lowest 57% of atoms held and Al outermost. In rev-vdW-DF2 it had the lowest surface energy of 23 endings of 9 low-index faces that aren't polar, each in its smallest cell, at chemical potentials midway between those of the film's equilibria with its two neighbouring solids. In rev-vdW-DF2's tests of this slab with Cl, CO and an adatom, a finer k-mesh than the energies' moved an energy of adsorption by up to 0.01 eV (0.7%), a wider cell (where the site was the same) by 0.01 eV (0.6%), and more held layers by 0.04 eV (2.3%), where the percentages are of those energies' mean size.", "method": "Plane-wave PAW DFT in our DFT code. rev-vdW-DF2 made the structures and vibrations, from starts that learned potentials proposed, and r²SCAN+rVV10, optB88-vdW and RPBE are single points on those structures. optB88-vdW is close kin to rev-vdW-DF2, so their agreement shows little, and RPBE has no dispersion, so it binds large fragments too weakly. A star marks what is adsorbed. Each fragment is alone in its cell on a clean face, where a film that grows is crowded and rough. Energies are electronic, with no zero-point energy unless they say so. The slab is Al66Ta18, with its lowest 48 atoms held, in a cell of 1.40 nm² by 25 Å, with a dipole correction. Its k-mesh is 2×2 shifted for structures and 3×3 for energies, which are extrapolated from a Gaussian smearing of 0.2 eV. Each energy had a search for lower electronic states. rev-vdW-DF2's also tested for a magnet, and the other methods have spin only where it found one. Wavenumbers are with the slab held still, so by the reduced mass the stretch of a bond to one of its atoms is too low, by up to about half where that atom is much the lighter. Reactants and products are each at their lowest found, and apart, from runs that aren't among those timed here. Atoms count as bonded within 1.22 times the sum of their covalent radii plus 0.1 Å, and hollows of different stacking aren't told apart.", "search": "The learned potential PET-MAD began 18 scans and 40 guesses with the bonds half made, and refined the lowest, which it also tried at 24 other places. Another learned potential climbed from 32 copies of the lowest tops. DFT tried 3 of the lowest paths, and a lower one may exist. Moves between sites and conformers are taken to be faster than the step. One calculator jumped between all these structures, which is the likely cause of any warning on its trajectory's energy.", "known_errors": ["Against 15 barriers of small molecules on Ru, Rh, Ir and NiAl, derived from measurements (three are those of functionals that match molecular beams, one of them RPBE), the mean absolute error was 0.41 eV (46% of the mean size) in rev-vdW-DF2, 0.50 (55%) in r²SCAN+rVV10, 0.35 (39%) in optB88-vdW and 0.16 (18%) in RPBE. On average rev-vdW-DF2 put the 7 from the gas 0.56 eV (77%) too low, the 5 splittings on the surface 0.29 eV (31%) too low and the 3 recombinations 0.28 eV (22%) too high. In rev-vdW-DF2, 29 differences between them of over 0.2 eV (0.87 on average) were 58% off, and 86% had the right sign. So rev-vdW-DF2 missed our pass mark (0.2 eV and 25%, with differences under 50% off and 85% right in sign). RPBE met it. Trends between faces are barely tested. No measured case had a halogen, a precursor or a large ligand, or was on Mo or a silicide.", "In all 26 whole reactions that were checked against tabulated enthalpies (of metal halides, carbonyls and RuO₄), all four methods put the way from the gaseous precursor to the film too far uphill, by a mean 1.6 to 1.9 eV a molecule (47% to 57% of the mean size). Their spread doesn't show this error, and how it's shared among the steps is unknown.", "A random 162 steps were searched again on PET-MAD alone, about three times as hard and from another seed. In rev-vdW-DF2 its top was over 0.1 eV lower (about 14% of a typical barrier) in 24, and that much higher in 11. Only 10 of the lower ones were converged saddles that lead to the products, and those were at most 0.5 eV lower.", "As a test of the program alone, VASP made r²SCAN+rVV10 single points on the same structures for 1099 steps of smaller fragments without spin. Its barriers differed from our DFT code's by a mean 0.004 eV (0.6% of their mean size), and by at most 0.03."], "outcome": "The top is a saddle that was converged on DFT's forces, with a negative curvature along its mode. DFT relaxations from its two sides gave the structures before and after it. Those could stop at 0.05 eV/Å, so either may be a shelf and no true minimum.", "top_above_the_reactants_eV": {"rev-vdW-DF2": 0.72, "r²SCAN+rVV10": 0.76, "optB88-vdW": 0.72, "RPBE": 0.71, "range": "0.05 eV, 7% of their mean size (0.04 eV without RPBE)"}, "reaction_energy_eV": {"rev-vdW-DF2": 0.62, "r²SCAN+rVV10": 0.8, "optB88-vdW": 0.62, "RPBE": 0.68, "range": "0.18 eV, 26% of their mean size (0.18 eV without RPBE)", "signs": "agree"}, "rates": {"about": "By transition-state theory, at kT/h over the highest in free energy of the top and the two sides, with no tunnelling, diffusion or count of equivalent paths. Where two fragments meet, a constant is per site, and is to be multiplied by both coverages. The adsorbate's atoms vibrate harmonically on a rigid slab, with imaginary modes and those under 50 cm⁻¹ raised to that, which understates the entropy of what is loosely bound.", "°C": [200, 300, 400], "forward": {"rev-vdW-DF2_zero_point_change_to_the_top_eV": -0.02, "rev-vdW-DF2_prefactor_over_the_top_at_300_°C_per_s": "2.4e+12", "log10_rate_constant_per_s": {"rev-vdW-DF2": [4.9, 6.2, 7.2], "r²SCAN+rVV10": [4.5, 5.9, 6.9], "optB88-vdW": [4.9, 6.2, 7.1], "RPBE": [5.0, 6.3, 7.2], "range": [0.5, 0.4, 0.3], "range_without_RPBE": [0.4, 0.3, 0.3]}}, "backward": {"rev-vdW-DF2_zero_point_change_to_the_top_eV": -0.01, "rev-vdW-DF2_prefactor_over_the_top_at_300_°C_per_s": "3.5e+12", "log10_rate_constant_per_s": {"rev-vdW-DF2": [11.6, 11.8, 11.9], "r²SCAN+rVV10": [13.0, 12.9, 12.9], "optB88-vdW": [11.5, 11.7, 11.8], "RPBE": [12.3, 12.3, 12.4], "range": [1.5, 1.2, 1.1], "range_without_RPBE": [1.5, 1.2, 1.1]}}}, "in_rev-vdW-DF2": {"apart": {"Al(CH3O)I*": "Al to 4 Al and 1 Ta; O to 1 Al", "AlI*": "Al to 4 Al and 1 Ta; I to 1 Al", "CH3O*": "O to 2 Al"}, "along_the_path": {"before": {"eV_against_the_top_on_the_structures_mesh": -0.71, "parting_Al1–O6_Å": 1.83, "bonded": "Al to 4 Al and 1 Ta; O to 1 Al"}, "top": {"eV_against_the_top_on_the_structures_mesh": 0.0, "parting_Al1–O6_Å": 3.31, "bonded": "Al to 4 Al and 1 Ta; O to 2 Al"}, "after": {"eV_against_the_top_on_the_structures_mesh": -0.06, "parting_Al1–O6_Å": 3.71, "bonded": "Al to 5 Al; O to 2 Al"}}, "at_the_top": {"bonds_to_the_slab_Å": {"Al1–Al(s)": [2.56, 2.61, 2.64, 3.15], "Al1–Ta(s)": [3.02], "O6–Al(s)": [1.89, 1.92]}, "own_bonds_Å": {"C2–H3": 1.1, "C2–H4": 1.1, "C2–H5": 1.1, "C2–O6": 1.44, "Al1–I7": 2.54}, "bader_charge_e": -1.41, "bader_charges_e": {"Al1": 0.25, "C2": 0.45, "H3": 0.03, "H4": 0.01, "H5": 0.01, "O6": -1.46, "I7": -0.7}, "work_function_eV": {"clean": 4.01, "with_it": 4.21}, "d_band_centre_of_the_bonded_atoms_when_clean_eV": 0.47, "largest_move_of_a_slab_atom_Å": 0.26, "wavenumbers_cm-1": "14 22 40 53 98 105 131 208 226 323 371 374 967 1124 1150 1412 1430 1437 2915 2990 3012", "structure_Å": "Al1 0.00 0.00 1.15; C2 2.05 3.58 2.49; H3 2.14 3.03 3.44; H4 2.91 4.25 2.36; H5 1.12 4.18 2.50; O6 1.99 2.63 1.40; I7 -0.37 0.35 3.65; Ta(s) 1.88 0.08 -1.21; Al(s) -0.87 0.08 -1.30; Al(s) -2.12 -2.05 0.05; Al(s) 0.58 2.37 0.14; Al(s) 0.57 -2.21 0.00; Al(s) 3.32 2.25 0.11"}}, "notes": ["In r²SCAN+rVV10 the top lies below the reactants or the products, so the barrier is only the rise to the higher of those."], "doubts": ["Some of these results are doubtful; see the notes after them."], "notes_on_the_results": {"doubts": ["AlI* moves an atom of the slab by 0.86 Å, so it doesn't simply lie on the face as that was cut.", "On a rigid slab the saddle has no imaginary mode, so its lowest one is left out of the rates."]}, "run_times": ["a search for a fragment's poses with the learned potential PET-MAD (91 atoms): 459 s on 16 vCPUs (AMD EPYC).", "a search for a step's saddles with the learned potential PET-MAD (91 atoms): 900 s on 16 vCPUs (AMD EPYC).", "rev-vdW-DF2 search for a saddle and its ends in our DFT code, with the learned potential PET-MAD choosing the steps, 2 runs (91 atoms): 647 to 704 s each on 16 vCPUs (AMD EPYC, Intel Xeon).", "rev-vdW-DF2 relaxation of a slab in our DFT code (84 atoms): 35 s on 16 vCPUs (AMD EPYC).", "rev-vdW-DF2 single point on a slab in our DFT code, with a search for lower electronic states, 3 runs (84 to 91 atoms): 18 to 370 s each on 16 vCPUs (AMD EPYC).", "r²SCAN+rVV10 single point on a slab in our DFT code, with a search for lower electronic states, 2 runs (84 to 91 atoms): 126 to 172 s each on 16 vCPUs (AMD EPYC).", "optB88-vdW single point on a slab in our DFT code, with a search for lower electronic states, 2 runs (84 to 91 atoms): 29 to 80 s each on 16 vCPUs (AMD EPYC).", "RPBE single point on a slab in our DFT code, with a search for lower electronic states, 2 runs (84 to 91 atoms): 28 to 41 s each on 16 vCPUs (AMD EPYC).", "searches for saddles and their ends with a learned potential, and not DFT (91 atoms): 29 s on one shared H100.", "rev-vdW-DF2 force constants of an adsorbate by finite differences in our DFT code, 2 runs (91 atoms): 555 to 679 s each on 16 vCPUs (AMD EPYC, Intel Xeon)."]}